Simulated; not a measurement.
{"formula": "ScCo3", "space_group": "P6_3/mmc", "property": "magnetic ground state among collinear orders", "method": {"name": "r²SCAN", "program": "dft", "known_error": "On metals of V to Ni other than oxides and halides in our tests, it told rightly whether a magnet has a net moment or is an antiferromagnet in 82 of 96, made strong magnets' net moments 14% too large on average, and gave moments to 13 of 22 that have no magnetic order. Its competing phases and elements may have used any of our builds. Put on one zero, their energies agreed within 0.13 meV per atom in nine of ten, but about one magnetic run in fifty ended in another state."}, "notes": ["The moments are spins alone, and a site's is that within a sphere whose radius is about 0.4 of its atom's shortest bond.", "A label such as Sc1 counts that element's sites, in the structure's order.", "Moments that are too large can reverse the polarisation's sign, as they do in iron.", "r²SCAN puts the magnetic metals Cr, Fe and Co too low in energy beside many of their compounds, so one that has been made can seem unstable, most of all where that element is among its competing phases.", "In our tests r²SCAN made most magnetic metals' net moments too large, a few by over half. A weak moment can be several times too large, and even a large one may not be real."], "caution": "Some of these results are doubtful; see the notes after them.", "structure": {"cell": {"a": 4.844, "c": 15.685}, "sites": [["Sc", "2c", "1/3", "2/3", 0.25], ["Sc", "4f", "1/3", "2/3", 0.0373], ["Co", "2a", 0, 0, 0], ["Co", "2b", 0, 0, 0.25], ["Co", "2d", "1/3", "2/3", 0.75], ["Co", "12k", 0.1673, 0.3346, 0.625]], "relaxed_in": "r²SCAN", "starting_structure": "a guess, made by putting other elements into another crystal's structure, and relaxing or resizing it with learned potentials"}, "values": {"magnetic_order": "ferromagnetic", "kind_of_order_is_decided_in_this_method": true, "net_moment_μB_per_formula_unit": 4.22, "magnetisation_T": 0.93, "site_moments_μB": {"Sc1": -0.38, "Sc2": -0.41, "Co1": 1.79, "Co2": 1.87, "Co3": 1.84, "Co4": 1.73}, "spin_polarisation_at_fermi_level_percent": -61, "list_of_orders": [{"order": "parallel spins", "energy_meV_per_magnetic_atom": 0}, {"order": "spins opposed in none of the Co3–Co4 pairs at 2.41 Å and half of the Co1–Co4 pairs at 2.41 Å", "energy_meV_per_magnetic_atom": 64}, {"order": "spins opposed in 1/3 of the Co3–Co4 pairs at 2.41 Å and none of the Co1–Co4 pairs at 2.41 Å", "energy_meV_per_magnetic_atom": 90}, {"order": "spins opposed in all of the Co3–Co4 pairs at 2.41 Å and all of the Co1–Co4 pairs at 2.41 Å (0.7 to 1.6 μB on Co)", "energy_meV_per_magnetic_atom": 232}]}, "ground_state": {"method": "r²SCAN", "program": "dft", "energy_above_hull_meV_per_atom": 15}, "notes_on_the_results": {"notes": ["By their coarse meshes of k-points, the list's energies can be several meV off.", "The polarisation is averaged over about 0.1 eV, and is negative since it favours the minority spin.", "The opposed moments on Sc are too small to count in the order's name, and over 0.5 μB they would make it ferrimagnetic.", "This is the lowest state found from 15 collinear starts. The list's distances and energies, per Co, are from rougher runs with fewer k-points, on the structure relaxed from parallel spins. With the two compared states relaxed and with the full k-points, the best other state lies 52 meV per Co higher. The list leaves out further states, from +97 up."]}}